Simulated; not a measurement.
{"formula": "C12H12ErNaO12", "space_group": "C222_1", "property": "orbital make-up of the electronic states", "method": {"name": "r²SCAN+rVV10, with Löwdin's projections of the states", "program": "our DFT code", "known_error": "In our tests on 61 crystals, our DFT code and VASP agreed within 0.05 eV on a centre and 1 point on a share nine times in ten, but another choice of orbitals often changes a share by 10 to 60% of itself, and typically moves a centre by 0.1 eV, or by 0.3 for an early metal's d and 0.7 for a metal's p."}, "notes": ["Our DFT code projects the states on free atoms' orbitals, made orthogonal by Löwdin's method, and our own script averages over energy, so counts and shares are approximate.", "A shell's centre is the mean energy of the middle 80% of its filled states, over all its element's atoms, and its marks are the means around their 10% and 90% points. Its count includes its share of the bonds, so a formally empty shell has one too.", "What a shell has below the lowest energy that is counted, as in the 2s bands of N, O and F, is left out, so its count can be short.", "Energies are from the valence-band top, and states are counted down to −12 eV. A shell may have gaps between its marks, so its centre is a mean and needn't be a level. Weight in a distant band can pull a mark far out, and the centre too.", "The shares of the highest filled and the lowest empty state are means over any states that are degenerate with them. Those within 0.3 eV can differ, since a flatter band nearby can outweigh that state.", "The rest of the states lies in shells that aren't named, such as most elements' outer s, or in no orbital, as between the atoms. Most metals' empty p shells aren't projected on, so their neighbours' counts and shares take in part of that weight.", "The d shell of Er is wide enough to take in part of the neighbours' states, so its weight in the filled states can be too high.", "The remaining notes are on the crystal's structure and ground state.", "Er is calculated as trivalent, with its 4f electrons held in the core, so their moment and levels are left out. Its PAW file is pslibrary's, regenerated with an added f projector that was set by agreement with VASP.", "The gap in r²SCAN+rVV10 is usually too narrow, but the 4f levels that are left out, above all Pr's and Tb's, can really lie inside a wide gap, and make the real one narrower still."], "structure": {"cell": {"a": 6.766, "b": 30.216, "c": 7.345}, "sites": [["Na", "4b", 0, 0.1425, 0.25], ["Er", "4b", 0, 0.6959, 0.25], ["H", "8c", 0.1208, 0.1036, 0.5956], ["H", "8c", 0.108, 0.0981, 0.9121], ["H", "8c", 0.1096, 0.3501, 0.387], ["H", "8c", 0.1837, 0.0524, 0.2435], ["H", "8c", 0.1838, 0.0299, 0.7612], ["H", "8c", 0.2234, 0.2923, 0.2288], ["C", "4b", 0, 0.4158, 0.25], ["C", "4b", 0, 0.4651, 0.25], ["C", "4b", 0, 0.5571, 0.25], ["C", "4b", 0, 0.6061, 0.25], ["C", "8c", 0.0919, 0.2872, 0.3126], ["C", "8c", 0.11, 0.2435, 0.4128], ["C", "8c", 0.1785, 0.4883, 0.2561], ["C", "8c", 0.179, 0.4659, 0.7458], ["O", "8c", 0.01, 0.1006, 0.5131], ["O", "8c", 0.0447, 0.2421, 0.5719], ["O", "8c", 0.0764, 0.321, 0.4462], ["O", "8c", 0.1595, 0.3954, 0.2854], ["O", "8c", 0.1617, 0.3727, 0.7565], ["O", "8c", 0.1859, 0.2109, 0.3307]], "relaxed_in": "r²SCAN+rVV10", "starting_structure": "a measured one from the Crystallography Open Database"}, "values": {"filled_shells": {"Er 5d": {"electrons_per_atom": 1.2, "centre_eV": -4.24, "lower_mark_eV": -8.0, "upper_mark_eV": -1.3}, "H 1s": {"electrons_per_atom": 0.5, "centre_eV": -5.91, "lower_mark_eV": -9.1, "upper_mark_eV": -2.4}, "C 2p": {"electrons_per_atom": 2.4, "centre_eV": -4.97, "lower_mark_eV": -9.3, "upper_mark_eV": -0.8}, "O 2p": {"electrons_per_atom": 4.8, "centre_eV": -3.48, "lower_mark_eV": -7.5, "upper_mark_eV": -1.0}}, "shares_within_0.3_eV_of_the_valence_band_top_percent": {"C 2p": 98, "O 2p": 2}, "shares_within_0.3_eV_of_the_conduction_band_bottom_percent": {"C 2p": 73, "O 2p": 21, "H 1s": 1, "Er 5d": 1, "the rest": 4}, "shares_of_the_highest_filled_state_percent": {"C 2p": 99, "O 2p": 1}, "shares_of_the_lowest_empty_state_percent": {"C 2p": 73, "O 2p": 20, "H 1s": 2, "Er 5d": 1, "the rest": 4}}, "ground_state": {"method": "r²SCAN+rVV10", "program": "our DFT code", "energy_above_hull_meV_per_atom": 131, "magnetic_order_without_4f_moments": "none"}, "run_times": {"this_property": ["Our DFT code, r²SCAN+rVV10 single point with density of states (76 atoms, 4×4×4 k-mesh, 648-point k-mesh for the density of states): 10 min on 16 vCPUs (AMD EPYC)."]}}